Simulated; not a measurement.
{"formula": "Sc3Pt2Au", "space_group": "P4/mmm", "property": "orbital make-up of the electronic states", "method": {"name": "r²SCAN, with Löwdin's projections of the states", "program": "our DFT code", "known_error": "In our tests on 61 crystals, our DFT code and VASP agreed within 0.05 eV on a centre and 1 point on a share nine times in ten, but another choice of orbitals often changes a share by 10 to 60% of itself, and typically moves a centre by 0.1 eV, or by 0.3 for an early metal's d and 0.7 for a metal's p."}, "notes": ["Our DFT code projects the states on free atoms' orbitals, made orthogonal by Löwdin's method, and our own script averages over energy, so counts and shares are approximate.", "A shell's centre is the mean energy of the middle 80% of its filled states, over all its element's atoms, and its marks are the means around their 10% and 90% points. Its count includes its share of the bonds, so a formally empty shell has one too.", "Energies are from the Fermi level, and states are counted down to −12 eV, or −17 for Sc 3d. A shell may have gaps between its marks, so its centre is a mean and needn't be a level. Weight in a distant band can pull a mark far out, and the centre too.", "Densities of states are of both spins, and are converged to about 5%, except beside narrow peaks and in dips. Those at the Fermi level are averaged over about 0.1 eV, so beside a steep edge they take in its tail.", "The rest of the states lies in shells that aren't named, such as most elements' outer s, or in no orbital, as between the atoms. Most metals' empty p shells aren't projected on, so their neighbours' counts and shares take in part of that weight.", "The d shell of Sc is wide enough to take in part of the neighbours' states, so its weight in the filled states and at the Fermi level can be too high.", "These states are calculated without spin–orbit coupling, which would split Au 5d and Pt 5d."], "structure": {"cell": {"a": 3.296, "c": 10.082}, "sites": [["Sc", "1a", 0, 0, 0], ["Sc", "2g", 0, 0, 0.3236], ["Pt", "2h", 0.5, 0.5, 0.1621], ["Au", "1d", 0.5, 0.5, 0.5]], "relaxed_in": "r²SCAN", "starting_structure": "a calculated one from the Alexandria database"}, "values": {"filled_shells": {"Sc 3d": {"electrons_per_atom": 1.8, "centre_eV": -2.87, "lower_mark_eV": -5.5, "upper_mark_eV": -0.3}, "Pt 5d": {"electrons_per_atom": 9.0, "centre_eV": -3.84, "lower_mark_eV": -5.0, "upper_mark_eV": -2.4}, "Au 5d": {"electrons_per_atom": 9.6, "centre_eV": -5.14, "lower_mark_eV": -5.9, "upper_mark_eV": -3.8}}, "states_at_the_fermi_level_per_eV_per_atom": 0.57, "mean_states_per_eV_per_atom_in_ranges_from_the_fermi_level": {"−1.5 to 0 eV": 0.46, "−0.3 to 0 eV": 0.58, "0 to 0.3 eV": 0.59, "0 to 1.5 eV": 1.08}, "shares_at_the_fermi_level_percent": {"Sc 3d": 52, "Pt 5d": 13, "Au 5d": 3, "the rest": 32}, "states_at_the_fermi_level_per_eV_per_atom_of_its_element": {"Sc 3d": 0.59, "Pt 5d": 0.22, "Au 5d": 0.11}}, "ground_state": {"method": "r²SCAN", "program": "our DFT code", "energy_above_hull_meV_per_atom": 7, "magnetic_order": "none"}, "notes_on_the_results": {"notes": ["Within 1.5 eV of the Fermi level the density of states, per eV and atom and averaged over about 0.1 eV, is highest (1.62) at +1.45 eV. Within 1.5 eV of the Fermi level it is lowest (0.21) at −1.40 eV."]}, "run_times": {"this_property": ["Our DFT code, r²SCAN single point with density of states (6 atoms, 484 k-points, 2,800-point k-mesh for the density of states): 32 s on 4 vCPUs (AMD EPYC)."]}}